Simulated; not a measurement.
{"formula": "MoCoRu2", "space_group": "P4/mmm", "property": "orbital make-up of the electronic states", "method": {"name": "r²SCAN, with Löwdin's projections of the states", "program": "our DFT code", "known_error": "In our tests on 61 crystals, our DFT code and VASP agreed within 0.05 eV on a centre and 1 point on a share nine times in ten, but another choice of orbitals often changes a share by 10 to 60% of itself, and typically moves a centre by 0.1 eV, or by 0.3 for an early metal's d and 0.7 for a metal's p."}, "notes": ["Our DFT code projects the states on free atoms' orbitals, made orthogonal by Löwdin's method, and our own script averages over energy, so counts and shares are approximate.", "A shell's centre is the mean energy of the middle 80% of its filled states, over all its element's atoms, and its marks are the means around their 10% and 90% points. Its count includes its share of the bonds, so a formally empty shell has one too.", "Energies are from the Fermi level, and states are counted down to −12 eV, or −17 for Mo 4d. A shell may have gaps between its marks, so its centre is a mean and needn't be a level. Weight in a distant band can pull a mark far out, and the centre too.", "Densities of states are of both spins, and are converged to about 5%, except beside narrow peaks and in dips. Those at the Fermi level are averaged over about 0.1 eV, so beside a steep edge they take in its tail.", "The rest of the states lies in shells that aren't named, such as most elements' outer s, or in no orbital, as between the atoms. Most metals' empty p shells aren't projected on, so their neighbours' counts and shares take in part of that weight.", "The remaining notes are on the crystal's structure and ground state.", "r²SCAN puts the magnetic metals Cr, Fe and Co too low in energy beside many of their compounds, so one that has been made can seem unstable, most of all where that element is among its competing phases.", "r²SCAN can give a metal moments that are too large, or that the real one lacks, and can choose the wrong order."], "caution": "The crystal's structure or ground state is in some doubt; see the notes after the results.", "values": {"filled_shells": {"Mo 4d": {"electrons_per_atom": 5.1, "centre_eV": -3.36, "lower_mark_eV": -5.5, "upper_mark_eV": -1.0}, "Co 3d": {"electrons_per_atom": 7.7, "centre_eV": -2.3, "lower_mark_eV": -4.5, "upper_mark_eV": -0.7}, "Ru 4d": {"electrons_per_atom": 7.2, "centre_eV": -3.12, "lower_mark_eV": -5.3, "upper_mark_eV": -0.8}}, "states_at_the_fermi_level_per_eV_per_atom": 0.74, "mean_states_per_eV_per_atom_in_ranges_from_the_fermi_level": {"−1.5 to 0 eV": 1.14, "−0.3 to 0 eV": 0.79, "0 to 0.3 eV": 0.77, "0 to 1.5 eV": 1.08}, "shares_at_the_fermi_level_percent": {"Ru 4d": 50, "Co 3d": 29, "Mo 4d": 13, "the rest": 8}, "states_at_the_fermi_level_per_eV_per_atom_of_its_element": {"Mo 4d": 0.37, "Co 3d": 0.86, "Ru 4d": 0.74}}, "structure": {"cell": {"a": 3.778, "c": 3.717}, "sites": [["Mo", "1a", 0, 0, 0], ["Co", "1c", 0.5, 0.5, 0], ["Ru", "2e", 0, 0.5, 0.5]], "relaxed_in": "r²SCAN", "starting_structure": "a calculated one from the Alexandria database"}, "ground_state": {"method": "r²SCAN", "program": "our DFT code", "energy_above_hull_meV_per_atom": 109, "magnetic_order": "antiferromagnetic"}, "notes_on_the_results": {"notes": ["Within 1.5 eV of the Fermi level the density of states, per eV and atom and averaged over about 0.1 eV, is highest (1.59) at −1.35 eV. Within 1.5 eV of the Fermi level it is lowest (0.74) at the Fermi level.", "The remaining notes are on the crystal's structure and ground state.", "In its magnetic order, a distortion strains the crystal by up to 0.7%, which is averaged out in the structure that is given."]}, "run_times": {"this_property": ["Our DFT code, r²SCAN single point with density of states (8 atoms, 450 k-points, 2,754-point k-mesh for the density of states, spin-polarised): 27 s on 16 vCPUs (AMD EPYC)."]}}